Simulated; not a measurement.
{"formula": "Sr", "space_group": "Fm-3m", "property": "sound speeds, the Debye temperature, and rough estimates of the thermal conductivity", "method": {"name": "Christoffel's equation for sound, starting from the crystal as relaxed in rev-vdW-DF2", "program": "VASP 6.6.1", "run_in": "rev-vdW-DF2", "by_quantity": ["Debye temperature, longitudinal speed of sound, transverse speed of sound: rev-vdW-DF2, from the elastic constants"], "in_general": "The elastic constants, from strained cells in the ground state's own method, give the speeds and the Debye temperature. Cahill's model gives the conductivity of a glass, and Slack's formula a rough one for the crystal, with no scattering calculated and the anharmonicity guessed from Poisson's ratio. In our test on 51 measured crystals, with r²SCAN's elastic constants, Slack's was typically off by a factor of 2.6, either way. The ground state's own program gives the stresses. Our own scripts fit the elastic constants to them, and apply the published formulas."}, "values": {"longitudinal_sound_speed_of_a_polycrystal_in_km/s": 2.82, "shear_sound_speed_of_a_polycrystal_in_km/s": 1.61, "Debye_mean_of_the_sound_speeds_in_km/s": 1.65, "highest_sound_speed_in_any_direction_in_km/s": 3.44, "lowest_sound_speed_in_any_direction_in_km/s": 0.87, "acoustic_impedance_of_a_polycrystal_in_MRayl": 7.8, "Debye_temperature_from_the_elastic_constants_in_K": 131, "least_lattice_thermal_conductivity_at_300_K_by_Cahill's_model_in_W/(m_K)": 0.24, "lattice_thermal_conductivity_at_300_K_by_Slack's_formula_in_W/(m_K)": null}, "structure": {"cell": {"a": 5.938}, "sites": [["Sr", "4a", 0, 0, 0]], "relaxed_in": "rev-vdW-DF2", "starting_structure": "a measured one from the Crystallography Open Database"}, "notes_on_the_results": {"notes": ["Sound, from the elastic constants by VASP's rev-vdW-DF2: in a polycrystal 2.82 km/s lengthwise and 1.61 in shear, from a bulk modulus of 12.5 GPa, a shear modulus of 7.2 GPa and a density of 2.78 g/cm³. Its acoustic impedance is 7.8 MRayl.", "The three waves' speeds in km/s are 2.35, 2.34 and 2.34 along a. Over all directions they range from 0.87 to 3.44.", "Debye temperature: 131 K, from a mean speed of 1.65 km/s, which is over the single crystal's directions and weights the slowest waves most.", "Cahill's model gives 0.24 W/(m K) at 300 K for the conductivity that its lattice would have as a glass, which is roughly the least that it could have.", "In rev-vdW-DF2 it is a metal, whose electrons carry and scatter heat, so Slack's estimate is left out."]}, "run_times": {"this_calculation": ["The learned potential PET-OMat, finite-difference Hessian to precondition DFT's relaxation, 2 runs (1 atom): 1 s each on 4 vCPUs (Intel Xeon).", "VASP, rev-vdW-DF2 relaxation in a fixed cell for the elastic constants, 2 runs (1 atom, 20×20×20 k-mesh, 1 step): 55 to 79 s each on 16 vCPUs (Intel Xeon).", "Together these used 36 vCPU-minutes."]}}